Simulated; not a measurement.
{"property": "binding of a point defect to a dislocation", "host": "Ge", "host_structure": "diamond-cubic", "dislocation": "30° Shockley partial", "burgers_vector": "1/6⟨112⟩, 2.32 Å long", "line": "⟨110⟩", "glide_plane": "{111}", "form": "glide set, with its core atoms paired along the line", "defect": "Hf in place of Ge", "series": ["Substitutes for Ge, and its vacancy, at the 30° Shockley partial in Ge, by defect", "Hf in place of Ge at the dislocations of Ge, by dislocation", "Substitutional Hf at the 30° Shockley partial in diamond-cubic elements, by host"], "definition": "The defect's energy in the perfect crystal less that at its best place found at the core, each over the same cell without it, so that a positive value means attraction. The defect is defined by the atoms added and removed, and may take any shape. The main value has the Fermi level at the middle of each method's own gap, and on each side the charge that HSE06 makes stable there, among those found. The cores' own bands keep their filling.", "cell": "A periodic cell of 576 atoms, 16.1 Å long along the line, has two straight dislocations of opposite sign, joined by a ribbon of intrinsic stacking fault. Each lies 19 Å from the nearest other, and the cell was strained to cancel its mean stress, except along the line. One dislocation takes the defect.", "method": "Plane-wave PAW DFT in our DFT code, at 0 K, with no vibrations or spin–orbit coupling. Every run has a cutoff of 330 eV (the middle of its fade, and below the program's default for many elements), with our DFT code's larger frozen core for Ge, and Gaussian smearing of 0.01 eV. r²SCAN relaxed the structures, at its own lattice. The values in HSE06 and a dielectric-dependent r²SCAN hybrid (5.6% exact exchange, which is 1/ε∞ in r²SCAN) are single points on those. Each supercell's energy follows our DFT code's search for lower electronic states, magnetic ones included. The reference is a perfect supercell of 576 atoms with the same length along the line. Forces are under 0.02 eV/Å, at the k-point (¼, ¼, ¼). Charged cells have Kumagai and Oba's correction, with r²SCAN's static permittivity (a mean of 17.7), and the two cells are aligned by the potential at the atoms farthest from the cores. A charge counts only where our own test finds its carriers bound to the defect, and not spread through the cell or along a core. A carrier that only a hybrid's own relaxation would trap is missed.", "search": "At the core the learned potential PET-MAD made 79 relaxations, from unlike sites and from random leaps. At each charge of the main search another learned potential relaxed 59 starts. DFT relaxed 11 structures: the lowest of those and some sites picked for their strain or bonding, and at other charges its own lowest and some with a bond opened. The perfect crystal was searched likewise, with 10 in DFT.", "known_errors": "This kind of calculation missed its small check against measurements. In Si, r²SCAN binds neutral O 44% and neutral B 90% more strongly than measured, and neutral Au 53% more weakly, though measurements average over sites. A weaker check of sites, mostly against images of nitride alloys, passed with 9 of 10: in eight cases in GaN, AlN and diamond (four from one experiment) r²SCAN puts the solute on the observed side of the core, as its size alone would, and in GaN it picks the dislocation that gathers more Al, but not the one that gathers more Mg. Binding energies in other hosts, and the charge levels, are unchecked. In 15 repeats, a cell with 1.8 times the atoms changed r²SCAN's binding by 0.025 eV (3%) on average, and by up to 0.08 eV (20%) for a charged dopant in GaAs. In 5, a longer line changed it by 0.016 eV (1%) on average. In 29 random cases, two searches from different seeds, one twice as wide and neither with exchanges of atoms, gave main values within 0.05 eV in 25. For a vacancy and an interstitial in SiC they differed by 0.6 and 0.7 eV (19 and 66%). In 6 cases the energy at some charge differed by over 0.1 eV, so the other charges and the levels are less sure. On 67 bindings in 14 semiconductors, r²SCAN in VASP differed by 0.024 eV (2%) on average, and at most by 0.18 eV (43%), for Cu in InP. That leaves out five in which VASP ended in another spin state, and those in which it gave no value. In 58 tests of r²SCAN, PBEsol and RPBE on small cells, these settings gave forces within 0.5% of those at 600 eV with the default cores.", "doubts": ["Some of these results are doubtful; see the notes after them."], "charge": {"at_the_core": 0, "in_the_perfect_crystal": 0}, "binding_energy_eV": {"r²SCAN": 1.05, "HSE06": 1.11, "dielectric-dependent r²SCAN hybrid": 1.02}, "agreement": "All find attraction. They span 0.09 eV, or 8% of their mean size.", "by_charge": {"+2": {"r²SCAN at the core": "leaves holes in a band", "r²SCAN in the perfect crystal": "leaves holes in a band"}, "0": {"r²SCAN at the core": "7 Ge at 2.58–3.14 Å, 0.0 μB", "r²SCAN in the perfect crystal": "4 Ge at 2.61 Å, 0.0 μB", "binding_eV": {"r²SCAN": 1.05, "HSE06": 1.11}}, "−1": {"r²SCAN at the core": "not calculated", "r²SCAN in the perfect crystal": "7 Ge at 2.73–3.21 Å, 1.0 μB, and metastable, as freeing carriers to a band gains 0.98 eV"}, "−2": {"r²SCAN at the core": "leaves electrons in a band", "r²SCAN in the perfect crystal": "7 Ge at 2.71–3.03 Å, 0.0 μB, and metastable, as freeing carriers to a band gains 1.09 eV"}}, "charge_levels": {"about": "Transitions between the charges that count, in eV above the perfect crystal's valence edge, so with no shallow, hydrogen-like ones. HSE06 has only the charges that r²SCAN makes stable in or near its gap, at the core or in the crystal. The core's are given only within the window in which the clean core stays neutral, as judged by the clean array's bands and by opening a bond to trap two carriers.", "r²SCAN": {"crystal's_gap": 0.34, "in_the_perfect_crystal": "none found", "window": [0.09, 0.23], "at_the_core": "none found", "binding_eV_with_the_Fermi_level_at_the_window's_ends": [1.05, 1.05]}, "HSE06": {"crystal's_gap": 0.77, "in_the_perfect_crystal": "none found", "window": [0.11, 0.61], "at_the_core": "none found", "binding_eV_with_the_Fermi_level_at_the_window's_ends": [1.11, 1.11]}}, "by_place": {"about": "r²SCAN's binding at each unlike place that it relaxed, with the charge 0 there and in the perfect crystal.", "columns": ["x from the core's middle (Å)", "y", "the clean site's volume (% over the crystal's)", "nearest atoms", "binding (eV)"], "rows": [[-0.6, 1.4, 1.7, "7 Ge at 2.58–3.14 Å", 1.05], [0.7, 1.2, 2.3, "6 Ge at 2.57–3.18 Å", 0.8], [0.5, 1.1, 2.3, "6 Ge at 2.62–3.19 Å", 0.56], [-1.8, -0.1, 8.5, "4 Ge at 2.61–2.64 Å", 0.4], [-1.0, 3.4, -4.8, "6 Ge at 2.53–2.96 Å", 0.21], [11.1, -9.1, 0.1, "4 Ge at 2.60–2.61 Å", 0.01, "between the dislocations"]]}, "structures_in_r²SCAN": {"about": "Of the main states. Atoms are given in Å from the guest, with z along the line, and at the core y normal to {111}. The crystal's nearest neighbours are 2.46 Å apart. A Löwdin charge depends on its basis, and suits only a comparison of the two places.", "clean_core": {"period_ang": 8.03, "in_8.03_ang_of_line": {"rings_of_3_4_5_or_7_atoms": {"5": 3}, "atoms_without_their_four_usual_neighbours": {}}, "shortest_and_longest_bonds_ang": {"Ge–Ge": [2.41, 2.57]}, "least_and_greatest_bond_angle_deg": [90, 126]}, "at_the_core": {"ang_from_the_core's_middle": 1.5, "side": "the extra half-plane's (compressed)", "clean_site's_Voronoi_volume_percent_over_the_crystal's": 1.7, "clean_site's_neighbours": {"Ge": 4}, "electron's_potential_energy_at_the_clean_site_over_the_far_atoms'_eV": 0.11, "nearest_atoms": "7 Ge at 2.58–3.14 Å", "ang_off_its_site": 0.97, "host_atoms_that_moved_over_0.3_bonds": 0, "Lowdin_charge_e": 0.58, "moment_added_to_the_cell_muB": 0.0, "atoms": ["Hf 0.00 0.00 0.00", "Ge 0.79 1.94 1.50", "Ge 0.83 -0.50 -2.44", "Ge -1.17 -1.41 1.88", "Ge -2.63 -0.64 -0.31", "Ge 2.37 -1.24 0.67", "Ge -0.41 2.77 -0.63", "Ge -1.44 -1.43 -2.39", "Ge -2.71 1.86 -0.48", "Ge 0.70 1.92 -2.72", "Ge 3.97 -0.64 -1.12", "Ge 3.02 2.81 1.11", "Ge -0.47 2.78 3.41"]}, "in_the_perfect_crystal": {"nearest_atoms": "4 Ge at 2.61 Å", "ang_off_its_site": 0.01, "host_atoms_that_moved_over_0.3_bonds": 0, "Lowdin_charge_e": 0.92, "moment_added_to_the_cell_muB": 0.0, "relaxation_volume_from_the_cell's_pressure_ang3": 14.4, "atoms": ["Hf 0.00 0.00 0.00", "Ge 1.24 -0.88 2.12", "Ge 1.24 -0.88 -2.12", "Ge 0.01 2.61 0.00", "Ge -2.46 -0.88 0.00", "Ge 0.01 -0.01 -4.05", "Ge 0.01 -0.01 4.05", "Ge -1.17 3.32 -2.03", "Ge -3.52 -0.01 2.03", "Ge -3.52 -0.01 -2.03", "Ge -1.17 3.32 2.03", "Ge 2.35 3.32 0.00", "Ge -2.35 -3.32 0.00", "Ge 3.53 -0.01 -2.04", "Ge 3.53 -0.01 2.04", "Ge 1.18 -3.32 2.04", "Ge 1.18 -3.32 -2.04"]}}, "notes_on_the_results": {"doubts": ["Our DFT code warned of gap_may_close in HSE06 and the dielectric-dependent r²SCAN hybrid."]}, "run_times": ["r²SCAN relaxation of the host alone in the dipole's cell, with a search for lower electronic states, in our DFT code (576 atoms): 397 s on 32 vCPUs (AMD EPYC).", "a search of a defect's sites and shapes, with the learned potential PET-MAD, 2 runs (576 atoms): 295 to 316 s each on 16 vCPUs (AMD EPYC).", "r²SCAN relaxation of the defect in the dipole's cell, with a search for lower electronic states, in our DFT code, 11 runs (576 atoms): 547 to 916 s each on 32 vCPUs (AMD EPYC).", "relaxations with a learned potential, and not DFT, 7 runs (576 atoms): 5 to 14 s each on one shared H100.", "HSE06 single point of the defect in the dipole's cell, with a search for lower electronic states, in our DFT code (576 atoms): 56 s on one H200.", "HSE06 single point of the host alone in the dipole's cell, with a search for lower electronic states, in our DFT code (576 atoms): 48 s on one H200.", "r²SCAN relaxation of carriers that the clean core traps, in the dipole's cell, with a search for lower electronic states, in our DFT code, 2 runs (576 atoms): 408 to 462 s each on 32 vCPUs (AMD EPYC).", "dielectric-dependent r²SCAN hybrid single point of the defect in the dipole's cell, with a search for lower electronic states, in our DFT code (576 atoms): 71 s on one H200.", "dielectric-dependent r²SCAN hybrid single point of the host alone in the dipole's cell, with a search for lower electronic states, in our DFT code (576 atoms): 66 s on one H200.", "r²SCAN relaxation of the host alone in the perfect supercell, with a search for lower electronic states, in our DFT code (576 atoms): 359 s on 32 vCPUs (AMD EPYC).", "r²SCAN relaxation of the defect in the perfect supercell, with a search for lower electronic states, in our DFT code, 10 runs (576 atoms): 487 to 5,392 s each on 32 vCPUs (AMD EPYC).", "HSE06 single point of the defect in the perfect supercell, with a search for lower electronic states, in our DFT code (576 atoms): 58 s on one H200.", "HSE06 single point of the host alone in the perfect supercell, with a search for lower electronic states, in our DFT code (576 atoms): 46 s on one H200.", "dielectric-dependent r²SCAN hybrid single point of the defect in the perfect supercell, with a search for lower electronic states, in our DFT code (576 atoms): 70 s on one H200.", "dielectric-dependent r²SCAN hybrid single point of the host alone in the perfect supercell, with a search for lower electronic states, in our DFT code (576 atoms): 62 s on one H200."]}